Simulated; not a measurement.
{"series": "RhH(PF3)* → Rh(PF3)* + H*, on the clean faces of conductors", "what_changes": "the face", "about": "These values are gathered from the members' own records, and the series may have further members that aren't given here. A pair of members is compared in the methods that have both. The methods disagree on it if two put it in opposite orders, each by more than any stated margin, and it's otherwise too close to tell if one is within that margin. Signs are counted likewise. A percentage is null where the mean size is within the margin. Agreement between methods doesn't show that they're right.", "quantities": [{"quantity": "the reaction's energy, in eV", "methods_and_checks": ["Plane-wave PAW DFT. rev-vdW-DF2 made the structures and vibrations, from starts that learned potentials proposed, and r²SCAN+rVV10, optB88-vdW and RPBE are single points on those structures. optB88-vdW is close kin to rev-vdW-DF2, so their agreement shows little, and RPBE has no dispersion, so it binds large fragments too weakly. A star marks what is adsorbed. Each fragment is alone in its cell on a clean face, where a film that grows is crowded and rough. Energies are electronic, with no zero-point energy unless they say so. Against 9 binding energies of H, O and small molecules on Ru, Rh and Ir, derived from measurements, the mean absolute error was 0.33 eV (29% of the mean size) in rev-vdW-DF2, 0.49 (43%) in r²SCAN+rVV10, 0.33 (29%) in optB88-vdW and 0.29 (25%) in RPBE. In rev-vdW-DF2, all of them were too strong. RPBE's error is mostly that of NH₃ and two alkanes, which it binds too weakly or not at all. In rev-vdW-DF2, 7 differences between them of over 0.2 eV (0.61 on average) were 25% off, and 100% had the right sign. So rev-vdW-DF2 missed our pass mark (0.2 eV and 25%, with differences under 50% off and 85% right in sign). Trends between faces are barely tested. No measured case had a halogen, a precursor or a large ligand, or was on Mo or a compound. In all 26 whole reactions that were checked against tabulated enthalpies (of metal halides, carbonyls and RuO₄), all four methods put the way from the gaseous precursor to the film too far uphill, by a mean 1.6 to 1.9 eV a molecule (47% to 57% of the mean size). Their spread doesn't show this error, and how it's shared among the steps is unknown."], "members": [{"member": "MnP-type RhSi(011)", "rev-vdW-DF2": 0.18, "r²SCAN+rVV10": 0.2, "optB88-vdW": 0.11, "RPBE": 0.14}, {"member": "Rh(111)", "note": "RhH(PF3)* has a ligand that touches its Rh only by another atom than the usual P, which is 3.36 Å away.", "rev-vdW-DF2": 0.19, "r²SCAN+rVV10": 0.33, "optB88-vdW": 0.19, "RPBE": -0.04}, {"member": "RhAl(110)", "rev-vdW-DF2": 0.25, "r²SCAN+rVV10": 0.25, "optB88-vdW": 0.26, "RPBE": 0.2}], "agreement": {"margin": 0.05, "all methods but RPBE": {"on_each_member's_sign": {"agree": 3, "disagree": 0}, "on_each_pair's_order": {"agree": 0, "disagree": 1, "too_close_to_tell": 2}}, "all methods": {"on_each_member's_sign": {"agree": 2, "disagree": 0, "too_close_to_tell": 1}, "on_each_pair's_order": {"agree": 0, "disagree": 2, "too_close_to_tell": 1}}, "r²SCAN+rVV10 against rev-vdW-DF2": {"on_each_member's_sign": {"agree": 3, "disagree": 0}, "on_each_pair's_order": {"agree": 0, "disagree": 1, "too_close_to_tell": 2}, "mean_difference": 0.0533, "mean_absolute_difference_as_percent_of_the_mean_size": 25.8, "mean_absolute_difference_in_changes_between_members_as_percent_of_their_mean_size": null}, "optB88-vdW against rev-vdW-DF2": {"on_each_member's_sign": {"agree": 3, "disagree": 0}, "on_each_pair's_order": {"agree": 2, "disagree": 0, "too_close_to_tell": 1}, "mean_difference": -0.02, "mean_absolute_difference_as_percent_of_the_mean_size": 12.9, "mean_absolute_difference_in_changes_between_members_as_percent_of_their_mean_size": null}, "RPBE against rev-vdW-DF2": {"on_each_member's_sign": {"agree": 2, "disagree": 0, "too_close_to_tell": 1}, "on_each_pair's_order": {"agree": 2, "disagree": 0, "too_close_to_tell": 1}, "mean_difference": -0.107, "mean_absolute_difference_as_percent_of_the_mean_size": 51.6, "mean_absolute_difference_in_changes_between_members_as_percent_of_their_mean_size": null}}}, {"quantity": "the barrier, as the rise from the reactants to the highest of them, the top and the products, in eV", "methods_and_checks": ["Plane-wave PAW DFT. rev-vdW-DF2 made the structures and vibrations, from starts that learned potentials proposed, and r²SCAN+rVV10, optB88-vdW and RPBE are single points on those structures. optB88-vdW is close kin to rev-vdW-DF2, so their agreement shows little, and RPBE has no dispersion, so it binds large fragments too weakly. A star marks what is adsorbed. Each fragment is alone in its cell on a clean face, where a film that grows is crowded and rough. Energies are electronic, with no zero-point energy unless they say so. Against 15 barriers of small molecules on Ru, Rh, Ir and NiAl, derived from measurements (three are those of functionals that match molecular beams, one of them RPBE), the mean absolute error was 0.41 eV (46% of the mean size) in rev-vdW-DF2, 0.50 (55%) in r²SCAN+rVV10, 0.35 (39%) in optB88-vdW and 0.16 (18%) in RPBE. On average rev-vdW-DF2 put the 7 from the gas 0.56 eV (77%) too low, the 5 splittings on the surface 0.29 eV (31%) too low and the 3 recombinations 0.28 eV (22%) too high. In rev-vdW-DF2, 29 differences between them of over 0.2 eV (0.87 on average) were 58% off, and 86% had the right sign. So rev-vdW-DF2 missed our pass mark (0.2 eV and 25%, with differences under 50% off and 85% right in sign). RPBE met it. Trends between faces are barely tested. No measured case had a halogen, a precursor or a large ligand, or was on Mo or a silicide. In all 26 whole reactions that were checked against tabulated enthalpies (of metal halides, carbonyls and RuO₄), all four methods put the way from the gaseous precursor to the film too far uphill, by a mean 1.6 to 1.9 eV a molecule (47% to 57% of the mean size). Their spread doesn't show this error, and how it's shared among the steps is unknown."], "members": [{"member": "MnP-type RhSi(011)", "rev-vdW-DF2": 0.73, "r²SCAN+rVV10": 0.8, "optB88-vdW": 0.71, "RPBE": 0.69}, {"member": "Rh(111)", "note": "RhH(PF3)* has a ligand that touches its Rh only by another atom than the usual P, which is 3.36 Å away.", "rev-vdW-DF2": 0.22, "r²SCAN+rVV10": 0.37, "optB88-vdW": 0.22, "RPBE": 0.0}, {"member": "RhAl(110)", "rev-vdW-DF2": 0.28, "r²SCAN+rVV10": 0.28, "optB88-vdW": 0.3, "RPBE": 0.25}], "agreement": {"margin": 0.05, "all methods but RPBE": {"on_each_member's_sign": {"agree": 3, "disagree": 0}, "on_each_pair's_order": {"agree": 2, "disagree": 1}}, "all methods": {"on_each_member's_sign": {"agree": 2, "disagree": 0, "too_close_to_tell": 1}, "on_each_pair's_order": {"agree": 2, "disagree": 1}}, "r²SCAN+rVV10 against rev-vdW-DF2": {"on_each_member's_sign": {"agree": 3, "disagree": 0}, "on_each_pair's_order": {"agree": 2, "disagree": 1}, "mean_difference": 0.0733, "mean_absolute_difference_as_percent_of_the_mean_size": 17.9, "mean_absolute_difference_in_changes_between_members_as_percent_of_their_mean_size": 29.4}, "optB88-vdW against rev-vdW-DF2": {"on_each_member's_sign": {"agree": 3, "disagree": 0}, "on_each_pair's_order": {"agree": 3, "disagree": 0}, "mean_difference": 0.0, "mean_absolute_difference_as_percent_of_the_mean_size": 3.3, "mean_absolute_difference_in_changes_between_members_as_percent_of_their_mean_size": 7.8}, "RPBE against rev-vdW-DF2": {"on_each_member's_sign": {"agree": 2, "disagree": 0, "too_close_to_tell": 1}, "on_each_pair's_order": {"agree": 3, "disagree": 0}, "mean_difference": -0.0967, "mean_absolute_difference_as_percent_of_the_mean_size": 23.6, "mean_absolute_difference_in_changes_between_members_as_percent_of_their_mean_size": 37.3}}}]}